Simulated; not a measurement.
{"subject": "Diffusion of one Ir adatom on Ni(111) under 3% of biaxial compression", "series": ["Adatoms on Ni(111) under 3% of biaxial compression, in which the adatom changes", "Ir adatoms on Ni(111), under strain, in which the biaxial strain changes"], "substrate": "The cell has Ni₆₄ and one adatom, in 9.75 × 9.75 Å at 60°, and is 22.0 Å high. It was cut from the fcc crystal (a = 3.554 Å in RPBE), with close-packed rows along x, and its lowest 32 atoms are held. In RPBE the slab's moments of over 0.3 μB are all parallel. The clean slab was relaxed in each semilocal method, also from one random shake, which found nothing lower by over 0.02 eV. No other reconstruction was tried, whatever the real face does.", "method": {"RPBE": "Plane-wave PAW in the DFT code, with a cutoff of 420 eV (the middle of a smooth one), 3 × 3 k-points centred on Γ, Gaussian smearing of 0.15 eV extrapolated to zero, and a dipole correction. Spin is collinear, with a free moment. Each site and saddle is converged to 0.03 eV/Å on DFT's own forces, and each saddle's DFT curvature along its path is negative or nearly zero, unless a doubt says otherwise. Forces had an SCF tolerance of 1e-6 eV an atom, which is looser than the default. Each energy had the default, and the program's search for lower electronic states. In a magnetic slab that search keeps the order of the slab's moments.", "r²SCAN+rVV10": "Converged in the same way at its own lattice constant (-2.5%), with a cutoff of 570 eV. RPBE's points didn't give its barriers, so it had a search of its own, from those paths.", "search": "The learned potential PET-OMat-S v1.0.0, corrected to this case's 14 RPBE points, proposed the structures. From 6 unlike places it found 3 sites and traced 2 paths between sites, and 6 exchanges with one surface atom, of which DFT followed the lowest if it came within about 0.6 eV of the hops. Every energy here is DFT's, but which sites a saddle joins, and the stability of each point in other directions, rest on that corrected potential. An exchange that DFT didn't follow can still end far below the adatom's lowest site.", "left_out": "The energies have no zero-point or thermal part, and no spin–orbit coupling. The cell is neutral, and the surface has no defects but those named."}, "known_errors": ["No measurement on a strained, capped, alloyed or partly covered metal was compared. Against 87 measured barriers on flat faces, mostly of metals, r²SCAN+rVV10's median error is 26% (0.08 eV), more often too high than too low, which misses our mark of 20%. Between cases that share an adatom or a substrate and differ by over 0.1 eV, it has the right order in 169 of 186 pairs, with a mean error of 47% of the mean difference. The measurements have errors too, and those of different laboratories sometimes differ severalfold. On the 67 that all three have, the median errors are 25% in r²SCAN+rVV10, 26% in PBEsol and 19% in RPBE.", "Against 26 measured adsorption energies of metal atoms, nearly all on metals, r²SCAN+rVV10's median error is 26% (0.53 eV; always guessing the measured median gives 15%), and it binds too strongly in 21. That misses our mark of 10%.", "A harder search from other starts, begun on another potential, was made for 24 random cases of this sort. It changed none of 31 barriers by over 0.03 eV, and 2 more had a value in only one of the searches. Rearranged structures are only met by chance, and it met one over 0.1 eV below the usual search's lowest in 1 of those cases. In one its lowest site was 1.6 eV (20%) higher.", "In 15 random cases on flat metals, two more layers with a finer k-mesh and more vacuum changed barriers by a mean of 0.01 eV (2% of their mean size) and at most 0.03 eV, and adsorption energies by a mean of 0.04 eV (1% or less of their mean size) and at most 0.14 eV. In 1 case the larger cell gave no barrier. In one more the two cells' lowest sites were unlike structures, 2.8 eV apart.", "In 11 random cases on flat metals, a wider cell changed barriers by a mean of 0.01 eV (3% of their mean size) and at most 0.07 eV, and adsorption energies by a mean of 0.04 eV (1% of their mean size) and at most 0.11 eV. In one more the two cells' lowest sites were unlike structures, 1.1 eV apart."], "meanings": "An adsorption energy is from the clean slab and the free atom, and is negative where the atom binds. A barrier for hopping is the highest saddle on the lowest route that was found from the adatom's lowest site to a copy of it, less that site's energy. A structure counts as rearranged, and not as a site, if an atom of the slab has left its place, or if the adatom lies over 2 Å below where it would touch the slab from above (by covalent radii).", "energies_eV": {"barrier for hopping, in the easiest direction": {"RPBE": 0.024, "r²SCAN+rVV10": 0.036}, "adsorption energy": {"RPBE": -4.383, "r²SCAN+rVV10": -5.063}}, "rates_per_second": {"about": "At 25, 100, 250 and 400 °C, for crossing one copy of that saddle from the site that its barrier counts from, by transition-state theory with no tunnelling or recrossing. Every method takes RPBE's prefactors, which treat the adatom alone, on a held slab, as a quantum harmonic oscillator. The prefactors haven't been checked against measurements, and an error of 0.1 eV in a barrier changes a rate 49-fold at 25 °C and 5.6-fold at 400 °C.", "hopping, in the easiest direction": {"prefactor": "1.2e12, 1.2e12, 1.2e12, 1.2e12 (from vibrations of 1.1, 2.6 and 4.6 THz at the site, and 2.5 and 4.6 THz across the saddle)", "RPBE": "4.6e11, 5.5e11, 6.9e11, 7.7e11", "r²SCAN+rVV10": "2.9e11, 3.8e11, 5.3e11, 6.3e11"}}, "routes_in_RPBE": {"barrier for hopping, in the easiest direction": "Routes of this height span the whole plane. On the corrected potential one of them has 4 moves, of 0.7, 0.7, 0.7 and 0.7 Å, and advances by (-2.4, 0.0) Å."}, "sites_and_saddles_in_RPBE": {"lowest site": {"place": "a bridge", "nearest_neighbours_A": "2 Ni at 2.32, 1 Ni at 2.58, 1 Ni at 2.60", "height_over_the_clean_slab's_outermost_atom_A": 1.83, "most_displaced_atom_of_the_slab": "Ni, by 0.25 Å", "adatom's_Bader_charge_e": -0.3, "adatom's_Hirshfeld_moment_muB_along_the_top_layer's": 1.5, "change_in_the_work_function_eV": -0.37, "atoms_around_the_adatom_A": "Ir 0.00 0.00 0.00; Ni -0.65 1.15 -1.90; Ni 0.67 -1.14 -1.90; Ni -1.76 -1.02 -1.59; Ni 1.79 1.03 -1.59; Ni -3.06 1.07 -1.83; Ni -0.60 -3.19 -1.83; Ni 3.08 -1.06 -1.84; Ni 0.62 3.20 -1.84; Ni 0.63 0.36 -3.92; Ni 1.86 -3.18 -1.86; Ni -1.83 3.20 -1.86"}, "saddle of the hop": {"energy_over_the_lowest_site_eV": 0.024, "place": "0.3 Å from an hcp hollow (above an atom of the second layer)", "nearest_neighbours_A": "2 Ni at 2.32, 1 Ni at 2.42", "height_over_the_clean_slab's_outermost_atom_A": 1.85, "most_displaced_atom_of_the_slab": "Ni, by 0.16 Å", "adatom's_Bader_charge_e": -0.28, "adatom's_Hirshfeld_moment_muB_along_the_top_layer's": 1.56, "change_in_the_work_function_eV": -0.39, "adatom's_rough_share_of_the_motion_along_the_path": 0.72, "atoms_around_the_adatom_A": "Ir 0.00 0.00 0.00; Ni -1.00 0.93 -1.88; Ni 0.31 -1.33 -1.88; Ni 1.51 0.87 -1.69; Ni -2.12 -1.23 -1.73; Ni 0.28 3.00 -1.84; Ni 2.74 -1.26 -1.84; Ni 0.29 0.17 -3.93; Ni -3.40 0.87 -1.86; Ni -0.94 -3.38 -1.86; Ni -2.17 3.00 -1.87; Ni 1.52 -3.38 -1.87"}, "other site 1": {"energy_over_the_lowest_site_eV": -0.002, "place": "an fcc hollow (above no atom of the second layer)", "nearest_neighbours_A": "1 Ni at 2.34, 2 Ni at 2.35", "height_over_the_clean_slab's_outermost_atom_A": 1.88, "most_displaced_atom_of_the_slab": "Ni, by 0.08 Å", "adatom's_Bader_charge_e": -0.27, "adatom's_Hirshfeld_moment_muB_along_the_top_layer's": 1.55, "change_in_the_work_function_eV": -0.4, "atoms_around_the_adatom_A": "Ir 0.00 0.00 0.00; Ni -1.27 -0.73 -1.83; Ni 1.28 -0.73 -1.83; Ni 0.01 1.47 -1.83; Ni -2.44 1.42 -1.85; Ni 0.00 -2.83 -1.85; Ni 2.45 1.42 -1.85; Ni 0.01 -1.40 -3.94; Ni -1.21 0.70 -3.94; Ni -3.67 -0.71 -1.89; Ni 1.22 0.70 -3.94; Ni -2.44 -2.82 -1.89; Ni -1.22 3.53 -1.89; Ni 2.45 -2.82 -1.89; Ni 1.23 3.53 -1.89; Ni 3.67 -0.71 -1.89"}, "other site 2": {"energy_over_the_lowest_site_eV": 0.013, "place": "an hcp hollow (above an atom of the second layer)", "nearest_neighbours_A": "3 Ni at 2.35", "height_over_the_clean_slab's_outermost_atom_A": 1.87, "most_displaced_atom_of_the_slab": "Ni, by 0.08 Å", "adatom's_Bader_charge_e": -0.27, "adatom's_Hirshfeld_moment_muB_along_the_top_layer's": 1.59, "change_in_the_work_function_eV": -0.4, "atoms_around_the_adatom_A": "Ir 0.00 0.00 0.00; Ni -1.27 0.74 -1.83; Ni 0.00 -1.47 -1.83; Ni 1.28 0.74 -1.83; Ni -2.44 -1.41 -1.84; Ni 0.00 2.83 -1.84; Ni 2.45 -1.41 -1.84; Ni 0.00 0.00 -3.94; Ni -3.67 0.71 -1.87; Ni -1.22 -3.53 -1.87; Ni -2.44 2.83 -1.88; Ni 1.23 -3.53 -1.88; Ni 2.45 2.83 -1.87; Ni 3.68 0.71 -1.87"}}, "in_the_other_searches": {"r²SCAN+rVV10": {"lowest site": {"place": "an fcc hollow (above no atom of the second layer)", "nearest_neighbours_A": "3 Ni at 2.30", "size_of_the_adatom's_moment_muB": 1.67}, "saddle of the easiest hop": {"place": "0.3 Å from a bridge", "nearest_neighbours_A": "2 Ni at 2.28, 1 Ni at 2.40", "size_of_the_adatom's_moment_muB": 1.72}}}, "clean_surface": {"work_function_eV": {"RPBE": 4.99, "r²SCAN+rVV10": 5.09}, "top_layer's_d_band_centre_from_the_Fermi_level_eV": {"RPBE": {"Ni": -1.49}}, "largest_Hirshfeld_moment_of_an_atom_muB": {"RPBE": 0.68, "r²SCAN+rVV10": 0.79}}, "free_atom": {"moment_muB": {"RPBE": 3.0, "r²SCAN+rVV10": 3.0}}, "run_times": ["r²SCAN+rVV10 relaxation of a bulk metal in the DFT code (1 atoms): 9 s on 8 vCPUs (AMD EPYC).", "r²SCAN+rVV10 relaxation of a clean slab (64 atoms): 324 s on 16 vCPUs (AMD EPYC).", "RPBE relaxation of a bulk metal in the DFT code (1 atoms): 8 s on 8 vCPUs (AMD EPYC).", "RPBE relaxation of a clean slab, 2 runs (64 atoms): 49 to 892 s each on 16 vCPUs (Intel Xeon 6975P-C).", "search for sites and paths on the learned potential PET-OMat-S v1.0.0 (65 atoms): 97 s on 8 vCPUs (Intel Xeon).", "RPBE single points that steer the search in the DFT code, 2 runs (65 atoms): 13 to 15 s each on one H100.", "search for sites and paths on the learned potential PET-OMat-S v1.0.0, corrected to the DFT points so far, 5 runs (65 atoms): 57 to 162 s each on 8 vCPUs (Intel Xeon).", "RPBE points that settle a minimum, and its search for lower states, in the DFT code, 3 runs (65 atoms): 24 to 32 s each on one H100.", "RPBE points that settle a saddle, and its search for lower states, in the DFT code, 2 runs (65 atoms): 38 to 41 s each on one H100.", "RPBE single point of a clean slab, with the search for lower states, in the DFT code (64 atoms): 245 s on 16 vCPUs (AMD EPYC 9755).", "RPBE states of a free atom in the DFT code (1 atoms): 49 s on 8 vCPUs (AMD EPYC).", "RPBE single points for the adatom's vibrations in the DFT code, 2 runs (65 atoms): 25 to 28 s each on one H100.", "r²SCAN+rVV10 single point of a clean slab, with the search for lower states, in the DFT code (64 atoms): 26 s on one H100.", "r²SCAN+rVV10 states of a free atom in the DFT code (1 atoms): 242 s on 8 vCPUs (AMD EPYC).", "r²SCAN+rVV10 points that settle a minimum, and its search for lower states, in the DFT code, 3 runs (65 atoms): 35 to 41 s each on one H100.", "r²SCAN+rVV10 points that settle a saddle, and its search for lower states, in the DFT code, 3 runs (65 atoms): 51 to 64 s each on one H100.", "r²SCAN+rVV10 single points that steer the search in the DFT code (65 atoms): 14 s on one H100."]}